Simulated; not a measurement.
{"formula": "CoNi2Pt8", "space_group": "C2/m", "property": "magnetic ground state among collinear orders", "method": {"name": "r²SCAN", "program": "dft", "known_error": "On metals of V to Ni other than oxides and halides in our tests, it told rightly whether a magnet has a net moment or is an antiferromagnet in 82 of 96, made strong magnets' net moments 14% too large on average, and gave moments to 13 of 22 that have no magnetic order. Its competing phases and elements may have used any of our builds. Put on one zero, their energies agreed within 0.13 meV per atom in nine of ten, but about one magnetic run in fifty ended in another state."}, "notes": ["The moments are spins alone, and a site's is that within a sphere whose radius is about 0.4 of its atom's shortest bond.", "A label such as Pt1 counts that element's sites, in the structure's order.", "The values with spin–orbit coupling rest on a further run, with no atom moved and the spins started along c. All the others leave it out.", "Moments that are too large can reverse the polarisation's sign, as they do in iron.", "r²SCAN puts the magnetic metals Cr, Fe and Co too low in energy beside many of their compounds, so one that has been made can seem unstable, most of all where that element is among its competing phases.", "In our tests r²SCAN made most magnetic metals' net moments too large, a few by over half. A weak moment can be several times too large, and even a large one may not be real."], "caution": "Some of these results are doubtful; see the notes after them.", "structure": {"cell": {"a": 13.816, "b": 3.875, "c": 6.113, "beta": 106.2}, "sites": [["Co", "2a", 0, 0, 0], ["Ni", "4i", 0.2745, 0, 0.3647], ["Pt", "4i", 0.0977, 0, 0.4533], ["Pt", "4i", 0.1811, 0, 0.919], ["Pt", "4i", 0.3602, 0, 0.8076], ["Pt", "4i", 0.4539, 0, 0.2705]], "relaxed_in": "r²SCAN", "starting_structure": "a calculated one from the Alexandria database"}, "values": {"magnetic_order": "ferromagnetic", "kind_of_order_is_decided_in_this_method": true, "net_moment_μB_per_formula_unit": 6.72, "magnetisation_T": 0.5, "site_moments_μB": {"Co": 2.28, "Ni": 1.05, "Pt1": 0.35, "Pt2": 0.29, "Pt3": 0.38, "Pt4": 0.32}, "spin_polarisation_at_fermi_level_percent": -32, "with_spin_orbit": {"sizes_of_spin_moments_μB": {"Co": 2.26, "Ni": 1.01, "Pt": 0.3}, "net_spin_moment_μB_per_formula_unit": 6.38}, "without_it_on_the_same_k_points": {"sizes_of_spin_moments_μB": {"Co": 2.28, "Ni": 1.04, "Pt": 0.33}, "net_spin_moment_μB_per_formula_unit": 6.67}, "list_of_orders": [{"order": "parallel spins", "energy_meV_per_magnetic_atom": 0}, {"order": "spins opposed in all of the Ni–Ni pairs at 2.75 Å, all of the Co–Ni pairs at 3.83 Å and none at 4.72 Å", "energy_meV_per_magnetic_atom": 36}, {"order": "spins opposed in 1/4 of the Ni–Ni pairs at 2.75 Å, none of the Co–Ni pairs at 3.83 Å and 1/4 at 4.72 Å", "energy_meV_per_magnetic_atom": 38}, {"order": "Co opposed to Ni (spins opposed in none of the Ni–Ni pairs at 2.75 Å, all of the Co–Ni pairs at 3.83 Å and all at 4.72 Å)", "energy_meV_per_magnetic_atom": 50}]}, "ground_state": {"method": "r²SCAN", "program": "dft", "energy_above_hull_meV_per_atom": 26}, "notes_on_the_results": {"notes": ["By their coarse meshes of k-points, the list's energies can be several meV off.", "The polarisation is averaged over about 0.1 eV, and is negative since it favours the minority spin.", "This is the lowest state found from 16 collinear starts. The list's distances and energies, per Co or Ni atom, are from rougher runs with fewer k-points, on the structure relaxed from parallel spins. With the two compared states relaxed and with the full k-points, the best other state of short period lies 36 meV per Co or Ni atom higher. An order that turns over less often, as with two layers up and two down, or unevenly, as with one spin in four, lies closer to parallel spins, at +33 meV per Co or Ni atom with the full k-points, but isn't counted as the best other state. The list leaves out further states, from +42 up."]}}